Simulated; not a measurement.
{"material": "PdHg", "space_group": "P2_13 (198)", "method": "Plane-wave PAW DFT in our DFT code, on a perfect, fully ordered crystal, which may really be disordered, or stable only at another pressure or temperature. The main method, r²SCAN, relaxed it at 0 K within its space group, and searched its primitive cell for a lower electronic or magnetic state. Its Fermi surface is in r²SCAN, PBEsol, LAK (the meta-GGA of Lebeda, Aschebrock and Kümmel), HSE06 and r²SCAN with spin–orbit coupling, all from that structure and any moments, with no further search. Spin–orbit coupling is left out unless it's named. The interpolated bands were cut into sheets at a row of energies, for a thermal mean at 295 K, and Chambers's formula was summed over the electrons' semiclassical orbits on them, without magnetic breakdown. Except in any section on phonons, the scattering isn't calculated. Every state is assumed to have either the same mean free path λ or the same relaxation time, whose size then cancels from the weak-field Hall coefficient. In r²SCAN, PBEsol, LAK, HSE06 and r²SCAN with spin–orbit coupling the sheets are the program's coarser ones, since the run with the usual ones failed. The Hall tensors for assumed scattering in r²SCAN, PBEsol, LAK, HSE06 and r²SCAN with spin–orbit coupling, at 295 K, and any bands' parts of them, come instead from further runs, in which our own code summed the weak-field limit of Chambers's formula over the sheets' triangles, with no orbits. Those sheets were cut at the usual accuracy, though in LAK and HSE06 without the program's optional refinement.", "definitions": "The Hall tensor R is that of E = (R B) × J, and is negative for electrons. Its mean is a third of its trace. The Hall density is 1/|eR|, from that mean, and counts the carriers only for a single round pocket. ρλ is the resistivity times an equal path, and its mean is that of the mean conductivity. The Hall mobility is the size of the mean R over the mean resistivity, so in an anisotropic metal it mixes directions. It's left out where the anisotropy is extreme, or puts it above the mobility for every choice of axes. The ballistic conductance is per area of the named plane. x lies along a, y in the plane of a and b, and z at right angles to both.", "tests": "Our tests, as shares of a Hall tensor's largest component (or of 0.5e-10 m³/C, if that is more), for assumed scattering: in the main method, finer meshes and sheets moved about 4,000 metals' tensors at 0 K by a median 0.3%, about one in 100 by over 10%, and the worst by 56%. Our own sum over the triangles stands in for the orbits where the usual sheets failed, where ρλ differs over tenfold between directions, or where the tensors at 0 and 295 K lie very far apart. In PBEsol, VASP with BoltzTraP2 repeated 131 cells of up to 8 atoms within a median 2.5% for equal paths and 5% for equal times, though a tenth were over about 20% off, and the worst 73%. The finer settings moved the mean transverse magnetoresistance at 100 T nm by a median 0.3% of itself and up to 20%, where it's over 0.001%. HSE06's k-mesh is twice as coarse as the others', and neither it nor the phonons' meshes were tested.", "lab_check": "Our Hall coefficients missed their lab check, which was fixed beforehand for equal paths. In 15 nonmagnetic compounds at room temperature, two of them silicides and none an aluminide, the main method's differed from the measured ones by a median 59%, with one sign wrong, and 5 of 14 elements' signs were wrong too. For equal times the compounds' differed by 57%, with no sign wrong. With the phonons' own scattering they differed by 39%, with no sign wrong, in the 14 that gave a value. Most of the measurements are of films or were read off figures, and three doubtful ones were left out. Other studies of three of our worst misses, which we looked for only afterwards, differ from those used by up to tenfold and lie nearer to ours, so these figures may overstate our errors up to twofold.", "series": ["The Hg–Pd system: Hall coefficients", "Crystals in P2_13 with 4 Pd and 4 X in the primitive cell: Hall coefficients"], "with_the_phonons'_scattering": "Its phonons weren't calculated, so its stability is unchecked too.", "Hall_coefficient_at_295_K_for_assumed_scattering_1e-10_m3_C": {"r²SCAN": {"equal_mean_free_paths": -1.37, "equal_relaxation_times": -0.733}, "PBEsol": {"equal_mean_free_paths": -0.788, "equal_relaxation_times": -0.313}, "LAK": {"equal_mean_free_paths": -1.81, "equal_relaxation_times": -0.987}, "HSE06": {"equal_mean_free_paths": -0.966, "equal_relaxation_times": -0.218}, "r²SCAN with spin–orbit coupling": {"equal_mean_free_paths": -1.51, "equal_relaxation_times": -0.754}}, "its_mean_for_equal_paths": {"sign": "All 5 methods with a value have it negative, though they share that assumption.", "range_across_methods_1e-10_m3_C": 1.02, "as_percent_of_their_mean_size": 79.0}, "from_that_mean": {"r²SCAN": {"sign": "as of electrons", "Hall_density_1e22_per_cm3": 4.55, "Hall_density_per_atom": 0.824, "Hall_mobility_for_each_nm_of_path_cm2_V_s": 1.05}, "PBEsol": {"sign": "as of electrons", "Hall_density_1e22_per_cm3": 7.92, "Hall_density_per_atom": 1.43, "Hall_mobility_for_each_nm_of_path_cm2_V_s": 0.61}, "LAK": {"sign": "as of electrons", "Hall_density_1e22_per_cm3": 3.44, "Hall_density_per_atom": 0.624, "Hall_mobility_for_each_nm_of_path_cm2_V_s": 1.36}, "HSE06": {"sign": "as of electrons", "Hall_density_1e22_per_cm3": 6.46, "Hall_density_per_atom": 1.17, "Hall_mobility_for_each_nm_of_path_cm2_V_s": 0.738}, "r²SCAN with spin–orbit coupling": {"sign": "as of electrons", "Hall_density_1e22_per_cm3": 4.12, "Hall_density_per_atom": 0.747, "Hall_mobility_for_each_nm_of_path_cm2_V_s": 1.09}}, "by_band_in_r²SCAN_for_equal_paths": {"about": "The bands near the Fermi level, upwards in energy, but for those with next to no part. Two that a screw axis sticks together on a face of the zone count as one.", "bands": [{"percent_of_the_conductivity": 0.0, "part_of_the_mean_Hall_coefficient_1e-10_m3_C": 0.033}, {"percent_of_the_conductivity": 52.4, "part_of_the_mean_Hall_coefficient_1e-10_m3_C": 1.59}, {"percent_of_the_conductivity": 42.5, "part_of_the_mean_Hall_coefficient_1e-10_m3_C": -2.3}, {"percent_of_the_conductivity": 5.1, "part_of_the_mean_Hall_coefficient_1e-10_m3_C": -0.698}]}, "magnetoresistance": {"about": "The rise of the resistivity in a field, in % and to no finer than 0.001, for equal paths. It depends only on the field times the path. A mean is over fields and currents along x, y and z. These values have no lab check.", "transverse_mean": {"r²SCAN": {"100 T nm": 2.5, "1000 T nm": 62.0}, "PBEsol": {"100 T nm": 2.6, "1000 T nm": 64.0}, "LAK": {"100 T nm": 2.5, "1000 T nm": 61.0}, "HSE06": {"100 T nm": 2.6, "1000 T nm": 63.0}, "r²SCAN with spin–orbit coupling": {"100 T nm": 3.4, "1000 T nm": 72.0}}, "longitudinal_mean": {"r²SCAN": {"100 T nm": 1.8, "1000 T nm": 39.0}, "PBEsol": {"100 T nm": 1.8, "1000 T nm": 40.0}, "LAK": {"100 T nm": 2.1, "1000 T nm": 39.0}, "HSE06": {"100 T nm": 2.0, "1000 T nm": 42.0}, "r²SCAN with spin–orbit coupling": {"100 T nm": 1.9, "1000 T nm": 35.0}}}, "Fermi_surface": {"r²SCAN": {"rho_lambda_1e-16_ohm_m2": 13.0, "mean_speed_1e5_m_s": 7.15, "ballistic_conductance_1e15_S_m2": {"(001)": 0.57, "(110)": 0.574, "(111)": 0.579}}, "PBEsol": {"rho_lambda_1e-16_ohm_m2": 12.9, "mean_speed_1e5_m_s": 6.5, "ballistic_conductance_1e15_S_m2": {"(001)": 0.573, "(110)": 0.581, "(111)": 0.584}}, "LAK": {"rho_lambda_1e-16_ohm_m2": 13.3, "mean_speed_1e5_m_s": 7.43, "ballistic_conductance_1e15_S_m2": {"(001)": 0.558, "(110)": 0.557, "(111)": 0.567}}, "HSE06": {"rho_lambda_1e-16_ohm_m2": 13.1, "mean_speed_1e5_m_s": 8.42, "ballistic_conductance_1e15_S_m2": {"(001)": 0.573, "(110)": 0.572, "(111)": 0.574}}, "r²SCAN with spin–orbit coupling": {"rho_lambda_1e-16_ohm_m2": 13.9, "mean_speed_1e5_m_s": 6.89, "ballistic_conductance_1e15_S_m2": {"(001)": 0.535, "(110)": 0.54, "(111)": 0.545}}}, "at_0_K": {"Hall_coefficient_1e-10_m3_C": {"r²SCAN": {"equal_mean_free_paths": -1.74, "equal_relaxation_times": -0.862}}, "largest_change_of_a_component_with_finer_meshes_and_sheets_in_r²SCAN": {"equal_mean_free_paths": {"1e-10_m3_C": 0.001, "percent_of_the_largest_component": 0.1}, "equal_relaxation_times": {"1e-10_m3_C": 0.001, "percent_of_the_largest_component": 0.1}}}, "copper_calculated_likewise": {"Hall_coefficient_at_295_K_1e-10_m3_C": {"with_the_phonons'_scattering": {"r²SCAN": -0.399, "PBEsol": -0.389, "RPBE": -0.477}, "equal_mean_free_paths": {"r²SCAN": -0.357, "PBEsol": -0.358, "LAK": -0.35, "HSE06": -0.375}, "equal_relaxation_times": {"r²SCAN": -0.452, "PBEsol": -0.453, "LAK": -0.444, "HSE06": -0.472}}, "transverse_magnetoresistance_at_100_T_nm_percent": {"r²SCAN": 0.027, "PBEsol": 0.027, "LAK": 0.027, "HSE06": 0.028}}, "structure_in_r²SCAN": {"conventional_cell": {"lengths_A": [5.253, 5.253, 5.253], "angles_deg": [90.0, 90.0, 90.0]}, "primitive_vectors_A": [[5.253, 0.0, 0.0], [0.0, 5.253, 0.0], [0.0, 0.0, 5.253]], "fractional_sites": [["Pd", 0.3469, 0.3469, 0.3469], ["Pd", 0.1531, 0.6531, 0.8469], ["Pd", 0.6531, 0.8469, 0.1531], ["Pd", 0.8469, 0.1531, 0.6531], ["Hg", 0.6568, 0.6568, 0.6568], ["Hg", 0.8432, 0.3432, 0.1568], ["Hg", 0.3432, 0.1568, 0.8432], ["Hg", 0.1568, 0.8432, 0.3432]]}, "run_times": ["r²SCAN relaxation of the crystal, with a search for lower electronic states, in our DFT code (8 atoms): 142 s on 32 vCPUs (Intel Xeon).", "r²SCAN Fermi sheets at 295 K, with their orbits in a magnetic field, in our DFT code, in which at least one calculation stopped for want of memory: 90 s on 16 vCPUs (Intel Xeon).", "r²SCAN Fermi sheets at 295 K, with their orbits in a magnetic field, in our DFT code (8 atoms): 47 s on 16 vCPUs (AMD EPYC).", "r²SCAN Fermi sheets at 0 K, with their orbits in a magnetic field, in our DFT code, 2 runs (8 atoms): 25 to 47 s each on 16 vCPUs (AMD EPYC, Intel Xeon).", "PBEsol Fermi sheets at 295 K, with their orbits in a magnetic field, in our DFT code, in which at least one calculation stopped for want of memory: 64 s on 16 vCPUs (AMD EPYC).", "PBEsol Fermi sheets at 295 K, with their orbits in a magnetic field, in our DFT code (8 atoms): 31 s on 16 vCPUs (AMD EPYC).", "LAK Fermi sheets at 295 K, with their orbits in a magnetic field, in our DFT code, in which at least one calculation stopped for want of memory: 177 s on 16 vCPUs (Intel Xeon).", "LAK Fermi sheets at 295 K, with their orbits in a magnetic field, in our DFT code (8 atoms): 31 s on 16 vCPUs (AMD EPYC).", "HSE06 Fermi sheets at 295 K, with their orbits in a magnetic field, in our DFT code, in which at least one calculation stopped for want of memory: 212 s on 16 vCPUs (Intel Xeon).", "HSE06 Fermi sheets at 295 K, with their orbits in a magnetic field, in our DFT code (8 atoms): 46 s on 16 vCPUs (AMD EPYC).", "r²SCAN with spin–orbit coupling Fermi sheets at 295 K, with their orbits in a magnetic field, in our DFT code, in which at least one calculation stopped for want of memory: 210 s on 16 vCPUs (AMD EPYC).", "r²SCAN with spin–orbit coupling Fermi sheets at 295 K, with their orbits in a magnetic field, in our DFT code (8 atoms): 141 s on 16 vCPUs (Intel Xeon).", "r²SCAN Fermi sheets at 295 K, for the sum over their triangles, in our DFT code (8 atoms): 610 s on 16 vCPUs (Intel Xeon).", "PBEsol Fermi sheets at 295 K, for the sum over their triangles, in our DFT code, 2 runs (8 atoms): 29 to 596 s each on 16 vCPUs (AMD EPYC, Intel Xeon).", "LAK Fermi sheets at 295 K, for the sum over their triangles, in our DFT code (8 atoms): 57 s on 16 vCPUs (Intel Xeon).", "HSE06 Fermi sheets at 295 K, for the sum over their triangles, in our DFT code (8 atoms): 68 s on 16 vCPUs (AMD EPYC).", "r²SCAN with spin–orbit coupling Fermi sheets at 295 K, for the sum over their triangles, in our DFT code, in which at least one calculation stopped for want of memory, 2 runs: 122 to 328 s each on 16 vCPUs (AMD EPYC, Intel Xeon).", "r²SCAN with spin–orbit coupling Fermi sheets at 295 K, for the sum over their triangles, in our DFT code, 2 runs (8 atoms): 149 to 3,701 s each on 32 vCPUs (Intel Xeon)."]}